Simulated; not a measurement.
{"title": "Co-reactant's ligand exchange, on α-cristobalite SiO₂(101) with 4.9 single silanols per nm²: first Sb(OEt)₃ binds at O–H and loses OEt as EtOH; and in this step H₂S replaces the grafted group's OEt with SH, releasing EtOH", "sort": "co-reactant's ligand exchange", "process": "Steps of this sort occur in a co-reactant's half-cycle of atomic layer deposition. These molecules and this surface are one of many combinations that were calculated for comparison, and need not be a working process.", "equation": "O–Sb(OEt)₂* + H₂S → O–Sb(OEt)(SH)* + EtOH", "notation": "A star marks what is bound to the surface. The atoms before a grafted atom count the surface's hydrogens that its ligands have taken, and it may be bonded to more. OEt is ethoxo.", "surface": "α-cristobalite SiO₂(101) with 4.9 single silanols per nm², carrying the product of O–H* + Sb(OEt)₃ → O–Sb(OEt)₂* + EtOH. Its Sb atom is bonded to one O of the face's own", "molecules": ["Sb(OEt)₃, triethoxoantimony", "H₂S, hydrogen sulfide", "EtOH, ethanol"], "series": [{"series": "on α-cristobalite SiO₂(101) with 4.9 single silanols per nm²: first SbL₃ binds at O–H and loses L as HL; and in this step H₂S replaces the grafted group's L with SH, releasing HL", "what_changes": "the ligand L", "here": "OEt"}, {"series": "on α-cristobalite SiO₂(101) with 4.9 single silanols per nm²: first Sb(OEt)₃ binds at O–H and loses OEt as EtOH; and in this step HY replaces the grafted group's OEt with Y, releasing EtOH", "what_changes": "the molecule HY", "here": "H₂S"}], "method": {"slab": "The slab was cut from the bulk crystal, with two sheets of tetrahedra. Its lowest layers are held at the bulk's places, and their cut bonds are capped with H. Its top was annealed with the learned potential PET-MAD-S 1.6, and r²SCAN+rVV10 then chose among several forms. The cell has r²SCAN+rVV10's own lattice constants. For this record DFT relaxed all but the 40 held atoms of the slab's 128 (Si₃₂SbC₄H₂₅O₆₆), in a periodic cell of 12.86 by 12.86 Å at 99° (1.63 nm²) that is 25 Å high.", "dft": "Plane-wave PAW DFT in our DFT code, with a cutoff of 540 eV (around which the plane waves fade out), the Γ point alone, Gaussian smearing of 0.01 eV and a dipole correction. Each gas is one molecule in a box, at the same cutoff. Structures were converged on r²SCAN+rVV10's own forces, to 0.03 eV/Å unless a doubt says otherwise, by our optimiser, in which a learned potential only chooses the next point. Each energy is then a single point with a search for lower electronic states, magnetic ones included. The values in HSE06-D3(BJ), rev-vdW-DF2, RPBE and ωB97M-V are such single points on r²SCAN+rVV10's structures, and not those methods' own minima or saddles. RPBE has no dispersion term, so can put a state that dispersion binds, as it does a large adsorbed molecule, far too high.", "search": "Paths were searched with the potential PET-MAD (PET-MAD-S 1.6, learned from r²SCAN without spin), with D3(BJ) added. From 5 choices of reacting atoms it relaxed 208 poses with the bonds half made, tried to climb from 32 of them to saddles, and drove the bonds from 20 other starts, and found 52 paths, repeats included. The choices were of these sorts: at the grafted Sb, with the molecule's hydrogen going straight to the OEt; at the grafted Sb, with the molecule's proton passed on by an OH bonded to one Si. A second learned potential made 154 further searches for saddles and relaxed 200 poses of the adsorbed gas. The path that is given began as the second potential's proposal. 6 of the lowest paths were then tried in DFT. The record gives one that runs downhill from the gas if there is one, and otherwise the lowest, preferring those without side reactions. Each saddle has a negative curvature in DFT, and was followed down on both sides. A lower path, or another reaction altogether, may exist. Any barrier between the gas and the path's start wasn't searched for in DFT.", "clusters": "A value “on a cluster” is the slab's in ωB97M-V, plus the named method's less ωB97M-V's on C2H9O3SSb, which is cut from each structure around the reacting atoms, with H on its 2 cut bonds. A gas is its own cluster. Those runs are our DFT code's, all-electron and scalar-relativistic, with the functionals in x2c-TZVPPall with added diffuse functions, and with no counterpoise correction. CCSD(T) is on restricted Hartree–Fock orbitals, with a frozen core and frozen natural orbitals, in x2c-TZVPPall, and MP2 adds the step to x2c-QZVPPall with diffuse functions, without extrapolating. Whatever the cluster leaves out, such as most of a molecule's binding by dispersion, stays the hybrid's. As a test of the cut, the change from r²SCAN+rVV10 to ωB97M-V in the barrier differs by 0.04 eV between cluster and slab, or 10% of that value.", "zero_point_terms": "They are harmonic, from the vibrations of 14 atoms at and around the reacting bonds, with all the others held. Each is for r²SCAN+rVV10's own states, and needn't suit a method whose value is between others.", "warnings": "The optimiser's points go through the program's interface for dynamics, which can warn of a trajectory's energy whenever the search jumps to an unrelated structure. A real change of electronic state at a given structure shows against its single point, and is then listed as a doubt."}, "known_errors": ["This sort of step missed our check against measurements. Against 4 measured apparent activation energies, of silanes with silica's OH and of water with Al–CH₃, with zero-point terms added, r²SCAN+rVV10 was off by 0.27 eV on average (31% of their mean size), and too low in 2. On the same structures the error was 0.26 eV (30%) in HSE06-D3(BJ), 0.28 eV (33%) in rev-vdW-DF2, 0.48 eV (56%) in RPBE. Of 5 differences over 0.3 eV between those cases, r²SCAN+rVV10 had the right sign in 3, and was off by 0.45 eV (55%) on average. One reference was measured in supercritical CO₂, and one is our slope through two measured rates. No barrier of a metal precursor, or on a nitride, was checked. As a rough test of energies, one molecule's ligand exchanges in r²SCAN+rVV10 released this share of a whole cycle's measured heat, which includes the film's condensation: 72% for Al₂O₃.", "In 97 random steps of this kind, searched with one potential, a second search with twice the tries found a path more than 0.1 eV lower, or one with no barrier, in 16, where barriers averaged 0.9 eV. Three slower ones hadn't ended, and neither search can find a mechanism that wasn't among its routes.", "On our structures, mostly of non-metals, VASP's single points repeated 133 of r²SCAN+rVV10's barriers to 0.008 eV on average (1% of their mean size), and 159 reaction energies to 0.012 eV (1%). A finer k-mesh moved such values by under 0.01 eV on average (under 1%), and by 0.17 eV at most.", "Energies are electronic ones, extrapolated to no smearing, with no zero-point, thermal or entropy terms and no spin–orbit coupling. They hold for this slab and coverage, and the slab's size wasn't varied for this case."], "reacting_bonds": {"site_and_mechanism": "at the grafted Sb, with the molecule's hydrogen going straight to the OEt", "bonds_to_form": ["H130–O123", "Sb112–S129"], "bonds_to_break": ["S129–H130"], "bonds_free_to_break_or_stay": ["Sb112–O123"]}, "outcome": "One saddle was found on the path. The path's largest rise is from the adsorbed complex to the products apart.", "values": [{"quantity": "barrier", "definition": "The energy of the saddle less that of the adsorbed complex. The path itself starts 0.03 eV above the latter, and no barrier between those two was calculated.", "eV": {"r²SCAN+rVV10": 0.39, "CCSD(T) on a cluster": 0.57, "HSE06-D3(BJ)": 0.43, "rev-vdW-DF2": 0.41, "RPBE": 0.46, "ωB97M-V": 0.54}, "agreement": "The slab's 4 methods with dispersion span 0.15 eV, or 38% of r²SCAN+rVV10's value.", "zero_point_term_to_add_eV": {"r²SCAN+rVV10": -0.01}}, {"quantity": "saddle's energy from the gas", "definition": "The energy of the saddle less that of the reactants apart. It's negative where the saddle lies below the gas's level.", "eV": {"r²SCAN+rVV10": -0.05, "CCSD(T) on a cluster": 0.16, "HSE06-D3(BJ)": -0.04, "rev-vdW-DF2": 0.02, "RPBE": 0.48, "ωB97M-V": 0.13}, "agreement": "The slab's 4 methods with dispersion disagree on the sign, and span 0.18 eV. RPBE, without dispersion, has the opposite sign to r²SCAN+rVV10. CCSD(T) on a cluster has the opposite sign to r²SCAN+rVV10.", "zero_point_term_to_add_eV": {"r²SCAN+rVV10": 0.05}}, {"quantity": "reverse barrier", "definition": "The energy of the saddle less that of the path's end.", "eV": {"r²SCAN+rVV10": 0.05, "CCSD(T) on a cluster": 0.06, "HSE06-D3(BJ)": 0.08, "rev-vdW-DF2": 0.08, "RPBE": 0.1, "ωB97M-V": 0.07}, "agreement": "The slab's 4 methods with dispersion span 0.03 eV.", "zero_point_term_to_add_eV": {"r²SCAN+rVV10": -0.09}}, {"quantity": "largest rise", "definition": "Each method's own largest rise from one state to a later one, between the reactants and the products, among the states that it calculated. In r²SCAN+rVV10 it's from the adsorbed complex to the products apart.", "eV": {"r²SCAN+rVV10": 0.47, "CCSD(T) on a cluster": 0.57, "HSE06-D3(BJ)": 0.43, "rev-vdW-DF2": 0.41, "RPBE": 0.48, "ωB97M-V": 0.54}, "agreement": "The slab's 4 methods with dispersion span 0.13 eV, or 28% of r²SCAN+rVV10's value.", "zero_point_term_to_add_eV": {"r²SCAN+rVV10": 0.03}}, {"quantity": "adsorption energy", "definition": "The energy of the adsorbed complex less that of the reactants apart. It's negative where the gas binds, before it reacts. Only places near the reacting sites were searched.", "eV": {"r²SCAN+rVV10": -0.44, "CCSD(T) on a cluster": -0.41, "HSE06-D3(BJ)": -0.47, "rev-vdW-DF2": -0.38, "RPBE": 0.02, "ωB97M-V": -0.41}, "agreement": "The slab's 4 methods with dispersion agree on the sign, and span 0.09 eV, or 20% of r²SCAN+rVV10's value.", "zero_point_term_to_add_eV": {"r²SCAN+rVV10": 0.06}}, {"quantity": "reaction energy", "definition": "The energy of the products apart less that of the reactants apart. It's negative where the step releases energy. The surface after was relaxed from this path's end, and may not be in its lowest form.", "eV": {"r²SCAN+rVV10": 0.03, "CCSD(T) on a cluster": 0.11, "HSE06-D3(BJ)": -0.07, "rev-vdW-DF2": 0.01, "RPBE": -0.29, "ωB97M-V": 0.08}, "agreement": "The slab's 4 methods with dispersion disagree on the sign, and span 0.15 eV.", "zero_point_term_to_add_eV": {"r²SCAN+rVV10": 0.09}}, {"quantity": "reaction energy before anything leaves", "definition": "The energy of the path's end less that of the reactants apart.", "eV": {"r²SCAN+rVV10": -0.1, "CCSD(T) on a cluster": 0.1, "HSE06-D3(BJ)": -0.11, "rev-vdW-DF2": -0.06, "RPBE": 0.38, "ωB97M-V": 0.05}, "agreement": "The slab's 4 methods with dispersion disagree on the sign, and span 0.16 eV. RPBE, without dispersion, has the opposite sign to r²SCAN+rVV10. CCSD(T) on a cluster has the opposite sign to r²SCAN+rVV10.", "zero_point_term_to_add_eV": {"r²SCAN+rVV10": 0.14}}, {"quantity": "desorption energy of what leaves", "definition": "The energy of the products apart less that of the path's end. It includes the surface's relaxation afterwards, and no barrier to it was searched for.", "eV": {"r²SCAN+rVV10": 0.13, "CCSD(T) on a cluster": 0.02, "HSE06-D3(BJ)": 0.05, "rev-vdW-DF2": 0.07, "RPBE": -0.66, "ωB97M-V": 0.03}, "agreement": "The slab's 4 methods with dispersion agree on the sign, and span 0.10 eV, or 77% of r²SCAN+rVV10's value. RPBE, without dispersion, has the opposite sign to r²SCAN+rVV10.", "zero_point_term_to_add_eV": {"r²SCAN+rVV10": -0.05}}], "rate_constants": {"about": "log₁₀ of rates in s⁻¹ over one saddle at one site, by harmonic transition-state theory. Each takes its method's energies, and r²SCAN+rVV10's quantum vibrations of the atoms that the zero-point terms cover, with those under 50 cm⁻¹ raised to that. The spread is that of the methods with dispersion. It isn't the whole error, since tunnelling, other paths, anharmonic motion and the other atoms' entropy are left out. None is given where a barrier is too low for the theory, or from a molecule that the method binds by under 3kT. They haven't been checked against measurements, and aren't rates of growth or etching.", "tables": [{"of": "From the gas over the saddle. It's for a free site and an ideal gas at 1 Torr, and holds while adsorbed molecules mostly desorb again. None is given where they would mostly fill the site.", "rates": [{"celsius": 100, "log10_per_second": {"r²SCAN+rVV10": 1.5, "CCSD(T) on a cluster": -1.3, "HSE06-D3(BJ)": 1.3, "rev-vdW-DF2": 0.5, "RPBE": -5.7, "ωB97M-V": -0.9}, "spread_in_decades": 2.8}, {"celsius": 200, "log10_per_second": {"r²SCAN+rVV10": 1.5, "CCSD(T) on a cluster": -0.7, "HSE06-D3(BJ)": 1.3, "rev-vdW-DF2": 0.7, "RPBE": -4.2, "ωB97M-V": -0.4}, "spread_in_decades": 2.2}, {"celsius": 300, "log10_per_second": {"r²SCAN+rVV10": 1.5, "CCSD(T) on a cluster": -0.3, "HSE06-D3(BJ)": 1.4, "rev-vdW-DF2": 0.8, "RPBE": -3.2, "ωB97M-V": -0.1}, "spread_in_decades": 1.8}, {"celsius": 400, "log10_per_second": {"r²SCAN+rVV10": 1.5, "CCSD(T) on a cluster": 0.0, "HSE06-D3(BJ)": 1.4, "rev-vdW-DF2": 1.0, "RPBE": -2.5, "ωB97M-V": 0.2}, "spread_in_decades": 1.5}]}, {"of": "From the adsorbed complex over the saddle. The molecule can desorb instead, so this doesn't rank gases by how readily they react.", "rates": [{"celsius": 100, "log10_per_second": {"r²SCAN+rVV10": 6.4, "CCSD(T) on a cluster": 3.9, "HSE06-D3(BJ)": 5.8, "rev-vdW-DF2": 6.1, "RPBE": null, "ωB97M-V": 4.4}, "spread_in_decades": 2.5}, {"celsius": 200, "log10_per_second": {"r²SCAN+rVV10": 7.4, "CCSD(T) on a cluster": 5.5, "HSE06-D3(BJ)": 6.9, "rev-vdW-DF2": 7.2, "RPBE": null, "ωB97M-V": 5.8}, "spread_in_decades": 1.9}, {"celsius": 300, "log10_per_second": {"r²SCAN+rVV10": 8.1, "CCSD(T) on a cluster": 6.5, "HSE06-D3(BJ)": 7.7, "rev-vdW-DF2": 7.9, "RPBE": null, "ωB97M-V": 6.8}, "spread_in_decades": 1.6}, {"celsius": 400, "log10_per_second": {"r²SCAN+rVV10": 8.5, "CCSD(T) on a cluster": 7.2, "HSE06-D3(BJ)": 8.2, "rev-vdW-DF2": 8.4, "RPBE": null, "ωB97M-V": 7.4}, "spread_in_decades": 1.3}]}]}, "notes": ["A separate search over sites and conformers found no product of this equation alone that lies more than 0.05 eV below this path's."], "states": {"about": "All of these are r²SCAN+rVV10's, unless a key names another method. An atom's number is its place in the cell, and a bonded neighbour is any atom within about 1.3 times the sum of the covalent radii, which at a saddle can be a mere contact. Energies count from the surface before the step, with any arriving gas far away. An imaginary wavenumber is from DFT's curvature along a direction that the optimiser's model gave, so its size is a lower limit. Stiff vibrations are the harmonic ones above 1300 cm⁻¹, of the atoms around the reacting bonds alone. A slab's gap and edges are those of the whole thin slab at its k-points, surface states and underside included, so they aren't the material's own. Where a molecule has no bound empty level, its LUMO is a state of its box. The dipole is the whole cell's, and is positive where its positive end is on top.", "in_order": [{"state": "the surface before the step", "is": "a minimum", "lengths_Å": {"Sb112–O123": 1.94}, "bonded_neighbours_Å": {"Sb112": "O123 1.94, O98 1.95, O115 1.98", "O123": "C122 1.43, Sb112 1.94"}, "bader_charges_e": {"Sb112": 1.97, "O123": -1.19}, "gap_eV": {"r²SCAN+rVV10": 5.04, "HSE06-D3(BJ)": 6.09}, "band_edges_from_the_vacuum_eV": {"r²SCAN+rVV10": {"highest_filled": -6.73, "lowest_empty": -1.69}, "HSE06-D3(BJ)": {"highest_filled": -7.54, "lowest_empty": -1.44}}, "dipole_e_Å": 0.18}, {"state": "the arriving gas", "is": "a molecule of H₂S", "lengths_Å": {"S129–H130": 1.34}, "stiff_vibrations_per_cm": [2703, 2716], "bonded_neighbours_Å": {"S129": "H131 1.34, H130 1.34", "H130": "S129 1.34"}, "bader_charges_e": {"S129": 0.05, "H130": -0.03}, "homo_lumo_gap_eV": {"r²SCAN+rVV10": 6.17, "HSE06-D3(BJ)": 6.44}}, {"state": "the adsorbed complex", "is": "a minimum off the path, the lowest that was found with the gas whole, which may lie at another site", "energy_eV": -0.44, "lengths_Å": {"S129–H130": 1.35, "S129–H110": 2.47, "H130–O123": 2.17}, "bonded_neighbours_Å": {"H110": "O106 0.97", "O123": "C122 1.44, Sb112 1.96", "S129": "H131 1.34, H130 1.35", "H130": "S129 1.35"}, "bader_charges_e": {"H110": 0.62, "O123": -1.19, "S129": -0.04, "H130": 0.06, "sum over the atoms from the gas": 0.02}, "gap_eV": {"r²SCAN+rVV10": 4.9, "HSE06-D3(BJ)": 5.72}, "dipole_e_Å": 0.3}, {"state": "the path's start", "is": "a minimum", "energy_eV": -0.41, "lengths_Å": {"H130–O123": 2.06, "Sb112–S129": 4.3, "S129–H130": 1.36, "Sb112–O123": 1.96}}, {"state": "the saddle", "is": "a saddle", "energy_eV": -0.05, "lengths_Å": {"H130–O123": 1.13, "Sb112–S129": 3.34, "S129–H130": 1.74, "Sb112–O123": 2.09}, "angles_deg": {"S129–H130–O123": 159, "Sb112–O123–H130": 97, "H130–S129–Sb112": 47, "O123–Sb112–S129": 57}, "imaginary_wavenumber_per_cm": 76, "bonded_neighbours_Å": {"Sb112": "O98 1.93, O115 1.97, O123 2.09", "O123": "H130 1.13, C122 1.47, Sb112 2.09", "S129": "H131 1.34, H130 1.74", "H130": "O123 1.13, S129 1.74"}, "bader_charges_e": {"Sb112": 1.96, "O123": -1.16, "S129": -0.54, "H130": 0.51}, "gap_eV": {"r²SCAN+rVV10": 3.68, "HSE06-D3(BJ)": 4.39}, "dipole_e_Å": 0.42}, {"state": "the path's end", "is": "a minimum", "energy_eV": -0.1, "lengths_Å": {"H130–O123": 1.01, "Sb112–S129": 2.84, "S129–H130": 2.05, "Sb112–O123": 2.19}, "bonded_neighbours_Å": {"Sb112": "O98 1.94, O115 2.02, O123 2.19, S129 2.84", "O123": "H130 1.01, C122 1.47, Sb112 2.19", "S129": "H131 1.35, Sb112 2.84", "H130": "O123 1.01"}, "bader_charges_e": {"Sb112": 1.9, "O123": -1.17, "S129": -0.53, "H130": 0.59}, "gap_eV": {"r²SCAN+rVV10": 3.7, "HSE06-D3(BJ)": 4.41}, "dipole_e_Å": 0.36}, {"state": "the surface after the step", "is": "a minimum", "lengths_Å": {"Sb112–S129": 2.43}, "stiff_vibrations_per_cm": [2668], "bonded_neighbours_Å": {"Sb112": "O98 1.95, O115 1.98, S129 2.43", "S129": "H131 1.35, Sb112 2.43"}, "bader_charges_e": {"Sb112": 1.75, "S129": -0.42}, "gap_eV": {"r²SCAN+rVV10": 4.55, "HSE06-D3(BJ)": 5.37}, "band_edges_from_the_vacuum_eV": {"r²SCAN+rVV10": {"highest_filled": -6.56, "lowest_empty": -2.02}, "HSE06-D3(BJ)": {"highest_filled": -7.13, "lowest_empty": -1.76}}, "dipole_e_Å": 0.16}, {"state": "the leaving gas", "is": "a molecule of C₂H₆O", "lengths_Å": {"H130–O123": 0.96}, "bonded_neighbours_Å": {"O123": "H130 0.96, C122 1.43", "H130": "O123 0.96"}, "bader_charges_e": {"O123": -1.11, "H130": 0.56}, "homo_lumo_gap_eV": {"r²SCAN+rVV10": 6.35, "HSE06-D3(BJ)": 6.97}}]}, "structures": {"about": "Positions in Å of the reacting groups and the atoms that hold them, with the vacuum along +z. The slab is periodic in its plane, so two bonded atoms may be printed a cell apart. The minima and saddles are r²SCAN+rVV10's.", "the path's start": "O98 1.32 11.31 13.78; Sb112 2.06 11.14 15.57; O115 2.40 13.08 15.61; C121 -1.99 12.01 16.65; C122 -0.65 12.26 15.99; O123 0.28 11.23 16.38; H124 -1.88 11.99 17.74; H125 -2.42 11.07 16.32; H126 -2.67 12.82 16.38; H127 -0.76 12.27 14.90; H128 -0.25 13.23 16.29; S129 -1.17 8.29 15.49; H130 -0.69 9.45 16.01; H131 -0.96 8.71 14.23", "the saddle": "O98 1.29 11.30 13.72; Sb112 2.01 10.96 15.48; O115 2.30 12.91 15.67; C121 -2.17 11.99 16.40; C122 -0.79 12.27 15.85; O123 0.12 11.22 16.33; H124 -2.17 11.98 17.49; H125 -2.55 11.04 16.03; H126 -2.84 12.78 16.05; H127 -0.78 12.27 14.76; H128 -0.38 13.21 16.21; S129 -0.29 8.54 15.52; H130 -0.27 10.19 16.09; H131 -0.59 8.91 14.26", "the path's end": "O98 1.30 11.30 13.77; Sb112 2.07 10.96 15.51; O115 2.25 12.97 15.61; C121 -2.17 12.03 16.42; C122 -0.78 12.36 15.94; O123 0.16 11.38 16.49; H124 -2.23 12.03 17.51; H125 -2.49 11.05 16.05; H126 -2.86 12.78 16.03; H127 -0.71 12.34 14.86; H128 -0.43 13.33 16.30; S129 0.43 8.64 15.62; H130 -0.20 10.44 16.38; H131 -0.28 8.96 14.51"}, "run_times": ["search for the lowest product with the learned potential PET-MAD and D3(BJ), 2 runs (131 to 137 atoms): 640 to 1,193 s each on 16 vCPUs (AMD EPYC).", "first guesses at the step's saddles with the learned potential PET-MAD and D3(BJ), 2 runs (131 to 137 atoms): 383 to 549 s each on 16 vCPUs (AMD EPYC).", "relaxations with a learned potential, and not DFT, 3 runs (122 to 131 atoms): 17 to 48 s each on one shared H100.", "checks of the proposed structures with the learned potential PET-MAD and D3(BJ), 3 runs (131 to 137 atoms): 57 to 312 s each on 8 vCPUs (AMD EPYC).", "r²SCAN+rVV10 relaxation in our DFT code, with the learned potential PET-MAD choosing the steps, 17 runs (112 to 131 atoms): 32 to 217 s each on 16 vCPUs (AMD EPYC, Intel Xeon).", "r²SCAN+rVV10 single point in our DFT code, with a search for lower electronic states, 20 runs (112 to 131 atoms): 43 to 178 s each on 16 vCPUs (AMD EPYC, AMD EPYC 9755, Intel Xeon, Intel Xeon 6975P-C, Intel Xeon Platinum 8488C).", "r²SCAN+rVV10 relaxation of a molecule in our DFT code, with the learned potential PET-MAD choosing the steps (25 atoms): 63 s on 16 vCPUs (Intel Xeon).", "r²SCAN+rVV10 single point of a molecule in our DFT code, with a search for lower electronic states (25 atoms): 55 s on 16 vCPUs (Intel Xeon Platinum 8488C).", "search for the step's paths with the learned potential PET-MAD and D3(BJ) (131 atoms): 3,370 s on 16 vCPUs (AMD EPYC).", "searches for saddles and their ends with a learned potential, and not DFT, 3 runs (131 atoms): 24 to 185 s each on one shared H100.", "turning groups about their bonds, with no energies: 4 s on 4 vCPUs (Intel Xeon).", "r²SCAN+rVV10 relaxation of a molecule in our DFT code, with the learned potential PET-MAD choosing the steps, 3 runs (3 to 9 atoms): 14 to 111 s each on 8 vCPUs (AMD EPYC, Intel Xeon).", "r²SCAN+rVV10 single point of a molecule in our DFT code, with a search for lower electronic states, 3 runs (3 to 9 atoms): 20 to 76 s each on 8 vCPUs (AMD EPYC, Intel Xeon).", "r²SCAN+rVV10 search for saddles and their ends in our DFT code, with the learned potential PET-MAD choosing the steps (131 atoms): 1,237 s on 16 vCPUs (AMD EPYC).", "rev-vdW-DF2 single point of a molecule in our DFT code, with a search for lower electronic states, 2 runs (3 to 9 atoms): 12 to 105 s each on 8 vCPUs (AMD EPYC, Intel Xeon).", "RPBE single point of a molecule in our DFT code, with a search for lower electronic states, 2 runs (3 to 9 atoms): 6 to 63 s each on 8 vCPUs (AMD EPYC, Intel Xeon).", "HSE06-D3(BJ) single point of a molecule in our DFT code, with a search for lower electronic states, 2 runs (3 to 9 atoms): 11 to 24 s each on 8 vCPUs (AMD EPYC, Intel Xeon).", "ωB97M-V single point of a molecule in our DFT code, with a search for lower electronic states, 2 runs (3 to 9 atoms): 30 to 68 s each on 8 vCPUs (AMD EPYC, Intel Xeon).", "rev-vdW-DF2 single point in our DFT code, with a search for lower electronic states (128 atoms): 63 s on 16 vCPUs (Intel Xeon).", "RPBE single point in our DFT code, with a search for lower electronic states (128 atoms): 28 s on 16 vCPUs (AMD EPYC).", "HSE06-D3(BJ) single point in our DFT code, with a search for lower electronic states (128 atoms): 22 s on one H100.", "ωB97M-V single point in our DFT code, with a search for lower electronic states (128 atoms): 1,250 s on 16 vCPUs (Intel Xeon).", "rev-vdW-DF2 single points on 4 structures in our DFT code, with a search for lower electronic states (131 atoms): 379 s on 16 vCPUs (Intel Xeon).", "RPBE single points on 4 structures in our DFT code, with a search for lower electronic states (131 atoms): 262 s on 16 vCPUs (AMD EPYC).", "HSE06-D3(BJ) single points on 4 structures in our DFT code, with a search for lower electronic states (131 atoms): 720 s on 16 vCPUs (AMD EPYC).", "ωB97M-V single points on 4 structures in our DFT code, with a search for lower electronic states (131 atoms): 2,363 s on 16 vCPUs (AMD EPYC).", "r²SCAN+rVV10 force constants by finite differences in our DFT code, 5 runs (122 to 131 atoms): 530 to 2,189 s each on 16 vCPUs (AMD EPYC, Intel Xeon, Intel Xeon 6975P-C).", "r²SCAN+rVV10 force constants by finite differences in our DFT code, 2 runs (3 to 9 atoms): 31 to 680 s each on 8 vCPUs (AMD EPYC, Intel Xeon).", "single points of a molecule or a capped cluster in HSE06-D3(BJ), ωB97M-V, r²SCAN+rVV10, in a triple-zeta basis, in our DFT code, 7 runs (3 to 16 atoms): 7 to 30 s each on 8 vCPUs (AMD EPYC, Intel Xeon).", "CCSD(T) of a molecule or a capped cluster in a triple-zeta basis, with MP2 in a quadruple-zeta one, in our DFT code, 4 runs (13 to 16 atoms): 53 to 191 s each on 16 vCPUs (AMD EPYC, Intel Xeon).", "CCSD(T) of a molecule or a capped cluster in a triple-zeta basis, with MP2 in a quadruple-zeta one, in our DFT code, 3 runs (3 to 9 atoms): 7 to 37 s each on 8 vCPUs (AMD EPYC, Intel Xeon)."]}